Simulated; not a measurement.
{"material": "amorphous SiO₂/largely crystalline HfO₂ with an oxide layer of 50% Sc and 50% Zr", "family": "dipole layers between amorphous silica and largely crystalline hafnia", "design": {"dopant": "Sc", "codopant": "Zr", "share": 50}, "added_cations_1e14_per_cm2": {"Sc": 3.63, "Zr": 3.63}, "method": "Learned potentials made this structure. NEP89 quenched the two films, and PET-MAD relaxed them, and then, with every mass set to 25 u, melted the middle of the stack at 5000 K, held it at 3200 K for 4.5 ps, cooled it to 1400 K in 9 ps and then to 100 K, and relaxed it. r²SCAN at 500 eV (PAW, Γ point, dipole correction) then relaxed it for up to 12 steps, towards 0.12 eV/Å. Atoms tagged 0 stayed where the potentials put them, and those tagged 2 moved as one body. The undoped stacks' and crystalline oxides' values were calculated beforehand in the DFT code, with the same PAW files. A threshold shift is the vacuum step of a blank, which is the same stack with a layer of HfO₂, less this stack's.", "check_against_measurements": "This method missed its check: for six elements, differences between mean shifts were 0.32 V off, where 0.25 was allowed and predicting no change gives 0.44. That supports a large change's direction, and not its size. The other quantities are unchecked. Measured with Sc alone, in other stacks: −0.05 V for a whole film of its oxide, with fixed charge taken out (Adachi et al., ECS Transactions 11(4), 157, 2007). No measured shift was compared for Zr.", "limits": "There is no silicon channel, gate metal or fixed charge, and the layer was put at the interface by hand. The potentials have no explicit long-range electrostatics. PET-MAD's energies favour large dipoles more than r²SCAN's do, so it probably exaggerates differences between layers. The slab's free faces can set its gap. The melt's height is fixed by an assumed volume for each oxide, which the added thickness mostly repeats.", "note": "This is one small glass. Its step scatters from glass to glass by 0.6 to 1.2 V, depending on the layer, so only the mean of many is a prediction. A state's shares are as the DFT code divides it among the atoms, and another division would give other shares.", "zero_of_the_shifts": "The blank only adds HfO₂ to HfO₂, which should shift nothing, yet its vacuum step lies 0.26 ± 0.05 V from that of the stack with no layer, for an unknown cause. So the zero of these shifts is unsure by about that much, and those from the blank were mostly more negative than the measured ones. This layer's mean shift is negative from the blank and positive from the stack with no layer, so the calculation doesn't show which way it moves a threshold.", "threshold_shift_of_all_cells_V": {"mean": -0.01, "standard_error": 0.059, "cells": 127, "mean_from_the_stack_with_no_layer": 0.251}, "r2SCAN": {"vacuum_step_hafnia_less_silica_eV": -1.258, "slab_gap_eV": 4.258, "highest_filled_state_shares": {"Si": 0.0, "O": 0.94, "Hf": 0.05, "Zr": 0.0, "Sc": 0.0}, "lowest_empty_state_shares": {"Si": 0.0, "O": 0.39, "Hf": 0.59, "Zr": 0.01, "Sc": 0.01}, "threshold_shift_V": -0.138, "largest_force_left_eV_per_angstrom": 0.512, "dopants": {"Sc": {"effective_coordination_number": 5.07, "oxygen_bond_angstrom": 2.099, "share_of_its_oxygens_on_Si": 0.2, "share_of_its_oxygens_on_Hf": 0.65}, "Zr": {"effective_coordination_number": 4.73, "oxygen_bond_angstrom": 2.062, "share_of_its_oxygens_on_Si": 0.33, "share_of_its_oxygens_on_Hf": 0.44}}, "Si_O_Si_bridges": 43, "oxygens_on_one_Si": 10, "O_O_bonds": 0}, "structure_from_the_learned_potentials": {"cell_angstrom": [10.5, 10.5, 29.0], "elements": "Si O O Si O O O O O O O O O O Si O O O O Si O Si O Si O O O Si O O Si O Si Si O O O O O Si O O Si Si Si Si Si O O O O O O Si Si O O O Si Si Si Si O O O O O O Si Si O O O O Hf O O Hf Hf O O Hf O O O O O Hf Hf O O Hf Hf O O Hf O O O O O Hf O O O Hf Hf Hf O O Hf O O O Hf O O O O O O O O Hf O Hf Hf Hf Hf O O O O O O O O Hf Hf Hf Hf O O O O O O Zr O Zr O O O O Sc Zr Sc Sc O O O O O O Sc Zr", "tags": "1001111100110100100000001010110110011001000101000001100100111100111110012212212222211111122211212111212122211212122211221122112121112212122211111111111111111111111111", "positions_angstrom": [[5.824, 4.484, 9.644], [6.033, 1.217, 6.395], [3.886, 8.082, 8.711], [2.14, 8.442, 16.605], [9.428, 0.329, 12.413], [0.801, 7.416, 12.527], [9.985, 0.312, 9.854], [6.595, 3.114, 9.186], [4.447, 2.524, 8.122], [1.002, 2.716, 5.358], [4.164, 8.683, 13.686], [7.658, 9.51, 10.179], [8.086, 0.843, 8.081], [1.698, 7.842, 9.96], [3.244, 1.565, 8.651], [6.092, 9.52, 7.927], [2.132, 4.094, 11.508], [9.304, 9.105, 8.13], [6.905, 5.936, 6.124], [1.547, 9.244, 5.962], [5.449, 5.414, 8.374], [9.769, 4.477, 8.591], [0.288, 3.91, 7.491], [2.596, 6.413, 6.085], [6.704, 10.444, 12.436], [10.462, 9.365, 5.683], [9.805, 8.305, 10.641], [6.982, 0.121, 7.097], [10.307, 4.3, 12.72], [4.366, 4.243, 10.247], [2.14, 1.703, 5.973], [0.432, 2.204, 11.333], [6.72, 6.169, 12.136], [4.805, 9.402, 8.898], [7.857, 9.764, 6.029], [9.072, 3.073, 8.979], [6.56, 7.785, 11.881], [8.753, 5.523, 7.901], [1.642, 5.239, 5.487], [3.461, 3.258, 11.11], [5.622, 3.816, 6.222], [9.032, 7.354, 6.066], [8.516, 5.862, 6.337], [7.965, 1.053, 12.389], [4.952, 2.414, 6.571], [0.106, 0.629, 11.315], [9.152, 8.893, 6.494], [4.192, 6.049, 6.066], [2.104, 0.169, 5.421], [2.278, 7.878, 5.38], [9.487, 4.816, 5.476], [2.976, 1.988, 10.18], [1.207, 9.943, 11.565], [5.515, 5.344, 6.738], [2.284, 7.912, 8.462], [5.155, 9.535, 10.476], [2.138, 6.531, 7.64], [2.01, 1.713, 7.609], [9.169, 9.421, 9.666], [0.83, 8.358, 11.226], [0.537, 3.857, 11.347], [7.872, 2.096, 9.286], [3.814, 0.082, 8.489], [1.738, 9.137, 7.566], [0.018, 4.748, 10.04], [6.364, 1.36, 17.767], [6.687, 5.338, 10.726], [4.356, 2.843, 12.379], [6.523, 9.262, 11.281], [0.465, 4.179, 5.9], [3.65, 2.209, 5.624], [1.729, 9.844, 15.932], [7.257, 10.099, 23.575], [2.009, 3.088, 23.593], [7.604, 8.619, 16.014], [2.009, 10.092, 23.581], [4.452, 6.585, 23.642], [2.319, 8.302, 19.544], [5.881, 3.088, 22.101], [9.696, 3.092, 23.639], [7.256, 3.095, 23.569], [0.636, 10.093, 22.109], [9.698, 6.595, 23.633], [8.851, 8.053, 17.739], [0.04, 5.288, 15.112], [0.933, 8.192, 17.787], [3.523, 3.382, 16.388], [5.054, 3.119, 17.748], [7.254, 4.993, 19.451], [2.009, 6.595, 23.591], [4.452, 3.083, 23.637], [0.638, 3.094, 22.118], [2.355, 4.892, 19.567], [9.122, 4.6, 18.431], [10.022, 4.843, 21.823], [7.375, 8.267, 19.453], [2.045, 8.34, 21.629], [6.104, 10.135, 19.944], [3.433, 1.529, 14.397], [2.487, 7.109, 15.753], [7.293, 8.342, 21.624], [10.04, 6.463, 18.414], [10.02, 8.344, 21.817], [0.773, 6.64, 19.969], [2.048, 4.845, 21.636], [8.551, 8.343, 23.206], [3.301, 1.335, 23.214], [7.439, 1.214, 19.544], [4.324, 10.482, 16.2], [7.295, 4.85, 21.62], [7.508, 1.49, 15.803], [4.452, 10.085, 23.639], [8.603, 6.626, 19.769], [9.698, 10.093, 23.632], [8.548, 1.343, 23.203], [7.292, 1.344, 21.617], [0.983, 1.18, 17.778], [6.142, 6.633, 19.976], [10.02, 1.346, 21.819], [4.765, 1.336, 21.818], [5.916, 2.749, 15.529], [7.819, 1.716, 10.895], [4.77, 4.839, 21.826], [3.301, 8.335, 23.215], [3.303, 6.61, 19.557], [4.775, 10.076, 18.18], [8.548, 4.843, 23.206], [10.003, 10.142, 18.163], [5.883, 10.089, 22.107], [1.008, 3.102, 19.783], [6.502, 3.051, 19.909], [0.844, 10.031, 19.884], [2.045, 1.348, 21.629], [4.769, 8.337, 21.824], [6.217, 4.685, 17.807], [7.258, 6.594, 23.585], [3.819, 3.706, 19.21], [0.639, 6.594, 22.114], [5.887, 6.589, 22.112], [3.304, 4.836, 23.219], [10.402, 3.06, 17.822], [8.62, 9.925, 19.588], [6.359, 8.81, 17.774], [9.01, 7.831, 14.832], [6.733, 10.24, 15.082], [6.077, 7.405, 15.468], [8.025, 1.964, 13.751], [2.595, 1.241, 16.25], [8.169, 5.959, 12.799], [4.481, 6.95, 14.473], [1.041, 2.938, 15.799], [8.977, 2.84, 16.22], [3.619, 1.368, 18.096], [3.385, 5.065, 14.461], [4.827, 10.377, 14.31], [9.851, 6.534, 13.626], [9.995, 3.389, 14.563], [1.958, 4.935, 15.868], [3.366, 8.62, 17.69], [8.755, 10.464, 16.601], [3.457, 9.968, 19.778], [5.517, 5.737, 13.136], [1.161, 4.997, 17.812], [9.193, 1.689, 18.718], [2.165, 1.172, 19.571], [4.403, 3.338, 14.319]]}, "structure_after_r2SCAN": {"cell_angstrom": [10.5, 10.5, 29.0], "elements": "Si O O Si O O O O O O O O O O Si O O O O Si O Si O Si O O O Si O O Si O Si Si O O O O O Si O O Si Si Si Si Si O O O O O O Si Si O O O Si Si Si Si O O O O O O Si Si O O O O Hf O O Hf Hf O O Hf O O O O O Hf Hf O O Hf Hf O O Hf O O O O O Hf O O O Hf Hf Hf O O Hf O O O Hf O O O O O O O O Hf O Hf Hf Hf Hf O O O O O O O O Hf Hf Hf Hf O O O O O O Zr O Zr O O O O Sc Zr Sc Sc O O O O O O Sc Zr", "tags": "1001111100110100100000001010110110011001000101000001100100111100111110012212212222211111122211212111212122211212122211221122112121112212122211111111111111111111111111", "positions_angstrom": [[5.81, 4.439, 9.611], [6.033, 1.217, 6.395], [3.886, 8.082, 8.711], [1.419, 8.997, 16.096], [9.417, 0.619, 12.451], [0.727, 7.62, 12.589], [9.88, 0.327, 9.887], [6.636, 3.159, 9.042], [4.447, 2.524, 8.122], [1.002, 2.716, 5.358], [3.615, 9.22, 13.214], [7.61, 9.315, 10.071], [8.086, 0.843, 8.081], [1.677, 7.917, 9.967], [3.244, 1.565, 8.651], [6.092, 9.52, 7.927], [2.223, 4.034, 11.568], [9.304, 9.105, 8.13], [6.905, 5.936, 6.124], [1.547, 9.244, 5.962], [5.449, 5.414, 8.374], [9.769, 4.477, 8.591], [0.288, 3.91, 7.491], [2.596, 6.413, 6.085], [6.879, 10.33, 12.336], [10.462, 9.365, 5.683], [9.786, 8.358, 10.721], [6.982, 0.121, 7.097], [10.265, 4.454, 12.552], [4.37, 4.089, 10.211], [2.14, 1.703, 5.973], [0.437, 2.302, 11.164], [6.419, 6.076, 12.189], [4.805, 9.402, 8.898], [7.857, 9.764, 6.029], [9.101, 3.081, 9.027], [6.519, 7.7, 11.862], [8.753, 5.523, 7.901], [1.642, 5.239, 5.487], [3.486, 3.103, 11.086], [5.622, 3.816, 6.222], [9.032, 7.354, 6.066], [8.516, 5.862, 6.337], [7.875, 1.13, 12.276], [4.952, 2.414, 6.571], [0.06, 0.76, 11.295], [9.152, 8.893, 6.494], [4.192, 6.049, 6.066], [2.104, 0.169, 5.421], [2.278, 7.878, 5.38], [9.487, 4.816, 5.476], [2.925, 1.872, 10.187], [1.171, 10.083, 11.535], [5.515, 5.344, 6.738], [2.284, 7.912, 8.462], [5.152, 9.534, 10.476], [2.138, 6.531, 7.64], [2.01, 1.713, 7.609], [9.139, 9.41, 9.663], [0.847, 8.484, 11.246], [0.594, 3.924, 11.299], [7.872, 2.11, 9.214], [3.814, 0.082, 8.489], [1.738, 9.137, 7.566], [0.128, 4.803, 9.962], [5.566, 1.86, 17.308], [6.592, 5.253, 10.779], [4.36, 2.606, 12.348], [6.53, 9.184, 11.24], [0.465, 4.179, 5.9], [3.65, 2.209, 5.624], [0.976, 10.372, 15.394], [6.459, 10.631, 23.061], [1.211, 3.62, 23.078], [6.817, 9.212, 15.511], [1.211, 10.624, 23.066], [3.654, 7.117, 23.127], [1.548, 8.844, 19.039], [5.083, 3.62, 21.587], [8.898, 3.624, 23.124], [6.458, 3.627, 23.054], [-0.162, 10.625, 21.594], [8.9, 7.127, 23.118], [8.072, 8.588, 17.191], [-0.699, 5.989, 14.851], [0.203, 8.704, 17.254], [2.8, 3.982, 15.904], [4.31, 3.662, 17.292], [6.496, 5.534, 18.939], [1.211, 7.127, 23.077], [3.654, 3.615, 23.122], [-0.16, 3.626, 21.603], [1.581, 5.45, 19.075], [8.359, 5.151, 17.948], [9.224, 5.374, 21.309], [6.575, 8.791, 18.924], [1.247, 8.872, 21.115], [5.304, 10.657, 19.436], [2.463, 2.214, 13.936], [1.868, 7.663, 15.291], [6.495, 8.874, 21.11], [9.276, 7.006, 17.886], [9.222, 8.876, 21.303], [-0.014, 7.198, 19.46], [1.25, 5.377, 21.122], [7.753, 8.875, 22.692], [2.503, 1.867, 22.7], [6.664, 1.726, 19.053], [3.49, 11.124, 15.685], [6.497, 5.382, 21.106], [6.767, 2.014, 15.385], [3.654, 10.617, 23.125], [7.829, 7.185, 19.235], [8.9, 10.625, 23.118], [7.75, 1.875, 22.689], [6.494, 1.875, 21.103], [0.182, 1.683, 17.292], [5.364, 7.165, 19.456], [9.222, 1.878, 21.305], [3.967, 1.868, 21.303], [5.182, 3.29, 15.127], [7.689, 1.669, 10.757], [3.972, 5.371, 21.312], [2.503, 8.867, 22.7], [2.531, 7.166, 19.073], [3.993, 10.67, 17.671], [7.75, 5.374, 22.692], [9.219, 10.682, 17.693], [5.084, 10.621, 21.592], [0.23, 3.631, 19.29], [5.718, 3.584, 19.379], [0.043, 10.547, 19.38], [1.247, 1.88, 21.115], [3.971, 8.868, 21.309], [5.465, 5.232, 17.302], [6.46, 7.126, 23.071], [3.055, 4.289, 18.71], [-0.159, 7.125, 21.6], [5.089, 7.121, 21.597], [2.506, 5.368, 22.705], [9.631, 3.615, 17.342], [7.82, 10.441, 19.095], [5.584, 9.391, 17.233], [8.354, 8.521, 14.292], [5.848, 10.837, 14.645], [5.411, 7.861, 14.976], [7.641, 2.242, 13.439], [1.748, 1.816, 15.773], [7.803, 5.785, 13.007], [3.79, 7.469, 14.013], [0.217, 3.581, 15.455], [8.165, 3.423, 15.818], [2.822, 1.954, 17.62], [2.673, 5.643, 13.984], [3.973, 11.081, 13.791], [9.334, 7.166, 13.366], [9.089, 4.085, 14.142], [1.254, 5.473, 15.422], [2.618, 9.203, 17.198], [7.975, 10.993, 16.116], [2.666, 10.531, 19.281], [5.036, 5.802, 12.981], [0.414, 5.556, 17.354], [8.415, 2.196, 18.236], [1.375, 1.703, 19.073], [3.711, 3.92, 13.937]]}, "run_times": ["melt and quench of 2 cells with the learned potential PET-MAD, 64 runs (166 atoms): 2,042 to 5,586 s each on 4 vCPUs (AMD EPYC, Intel Xeon).", "r²SCAN relaxation, 128 runs (166 atoms): 121 to 901 s each on 16 vCPUs (AMD EPYC, Intel Xeon).", "HSE06 single point, 4 runs (166 atoms): 577 to 1,641 s each on 16 vCPUs (AMD EPYC, Intel Xeon)."]}